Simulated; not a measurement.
{"step": "Al(C2H5)2I* → Al(C2H5)I* + C2H5*", "face": "η₂-CuAl(001)", "about": "Part of a network of reactions for the thermal atomic layer deposition of CuAl on itself. The slab was cut from the crystal at rev-vdW-DF2's lattice (a = 12.064, b = 4.085, c = 6.914 Å), and is 11.3 Å thick, with its lowest 70% of atoms held and Al and Cu outermost. That cell is monoclinic, with β = 124.9°. In rev-vdW-DF2 it had the lowest surface energy of 43 endings of 6 low-index faces that aren't polar, each in its smallest cell, at chemical potentials midway between those of the film's equilibria with its two neighbouring solids. In rev-vdW-DF2's tests of this slab with Cl, CO and an adatom, a finer k-mesh than the energies' moved an energy of adsorption by up to 0.02 eV (1.6%), a wider cell (where the site was the same) by 0.01 eV (1.1%), and more held layers by 0.05 eV (3.6%), where the percentages are of those energies' mean size. The film is taken to be this form of the crystal, though it may grow in another, or be amorphous.", "method": "Plane-wave PAW DFT in our DFT code. rev-vdW-DF2 made the structures and vibrations, from starts that learned potentials proposed, and r²SCAN+rVV10, optB88-vdW and RPBE are single points on those structures. optB88-vdW is close kin to rev-vdW-DF2, so their agreement shows little, and RPBE has no dispersion, so it binds large fragments too weakly. A star marks what is adsorbed. Each fragment is alone in its cell on a clean face, where a film that grows is crowded and rough. Energies are electronic, with no zero-point energy unless they say so. The slab is Al60Cu55, with its lowest 80 atoms held, in a cell of 1.23 nm² by 30 Å, with a dipole correction. Its k-mesh is 2×2 shifted for structures and 3×3 shifted for energies, which are extrapolated from a Gaussian smearing of 0.2 eV. Each energy had a search for lower electronic states. rev-vdW-DF2's also tested for a magnet, and the other methods have spin only where it found one. Wavenumbers are with the slab held still, so by the reduced mass the stretch of a bond to one of its atoms is too low, by up to about half where that atom is much the lighter. Reactants and products are each at their lowest found, and apart, from runs that aren't among those timed here. Free molecules and solids were relaxed in rev-vdW-DF2 too, in cells and meshes of their own, and each method has one cutoff for them and the slab. Atoms count as bonded within 1.22 times the sum of their covalent radii plus 0.1 Å, and hollows of different stacking aren't told apart.", "search": "The learned potential PET-MAD began 18 scans and 40 guesses with the bonds half made, and refined the lowest, which it also tried at 24 other places. Another learned potential climbed from 32 copies of the lowest tops. DFT tried 3 of the lowest paths, and a lower one may exist. Moves between sites and conformers are taken to be faster than the step. One calculator jumped between all these structures, which is the likely cause of any warning on its trajectory's energy.", "known_errors": ["Against 15 barriers of small molecules on Ru, Rh, Ir and NiAl, derived from measurements (three are those of functionals that match molecular beams, one of them RPBE), the mean absolute error was 0.41 eV (46% of the mean size) in rev-vdW-DF2, 0.50 (55%) in r²SCAN+rVV10, 0.35 (39%) in optB88-vdW and 0.16 (18%) in RPBE. On average rev-vdW-DF2 put the 7 from the gas 0.56 eV (77%) too low, the 5 splittings on the surface 0.29 eV (31%) too low and the 3 recombinations 0.28 eV (22%) too high. In rev-vdW-DF2, 29 differences between them of over 0.2 eV (0.87 on average) were 58% off, and 86% had the right sign. So rev-vdW-DF2 missed our pass mark (0.2 eV and 25%, with differences under 50% off and 85% right in sign). RPBE met it. Trends between faces are barely tested. No measured case had a halogen, a precursor or a large ligand, or was on Mo or a silicide.", "In all 26 whole reactions that were checked against tabulated enthalpies (of metal halides, carbonyls and RuO₄), all four methods put the way from the gaseous precursor to the film too far uphill, by a mean 1.6 to 1.9 eV a molecule (47% to 57% of the mean size). Their spread doesn't show this error, and how it's shared among the steps is unknown.", "A random 162 steps were searched again on PET-MAD alone, about three times as hard and from another seed. In rev-vdW-DF2 its top was over 0.1 eV lower (about 14% of a typical barrier) in 24, and that much higher in 11. Only 10 of the lower ones were converged saddles that lead to the products, and those were at most 0.5 eV lower.", "As a test of the program alone, VASP made r²SCAN+rVV10 single points on the same structures for 1099 steps of smaller fragments without spin. Its barriers differed from our DFT code's by a mean 0.004 eV (0.6% of their mean size), and by at most 0.03."], "outcome": "The top is a saddle that was converged on DFT's forces, with a negative curvature along its mode. DFT relaxations from its two sides gave the structures before and after it. Those could stop at 0.05 eV/Å, so either may be a shelf and no true minimum.", "top_above_the_reactants_eV": {"rev-vdW-DF2": 0.14, "r²SCAN+rVV10": 0.21, "optB88-vdW": 0.12, "RPBE": 0.1, "range": "0.11 eV, 77% of their mean size (0.09 eV without RPBE)"}, "top_above_the_free_molecule_eV": {"rev-vdW-DF2": -1.76, "r²SCAN+rVV10": -1.85, "optB88-vdW": -1.86, "RPBE": -0.59, "range": "1.27 eV, 84% of their mean size (0.10 eV without RPBE)", "signs": "agree"}, "reaction_energy_eV": {"rev-vdW-DF2": -0.16, "r²SCAN+rVV10": 0.02, "optB88-vdW": -0.21, "RPBE": -0.29, "range": "0.31 eV, 182% of their mean size (0.23 eV without RPBE)", "signs": "too near zero to tell"}, "rates": {"about": "By transition-state theory, at kT/h over the highest in free energy of the top and the two sides, with no tunnelling, diffusion or count of equivalent paths. Where two fragments meet, a constant is per site, and is to be multiplied by both coverages. The adsorbate's atoms vibrate harmonically on a rigid slab, with imaginary modes and those under 50 cm⁻¹ raised to that, which understates the entropy of what is loosely bound.", "°C": [200, 300, 400], "forward": {"rev-vdW-DF2_zero_point_change_to_the_top_eV": -0.01, "rev-vdW-DF2_prefactor_over_the_top_at_300_°C_per_s": "4.2e+12", "log10_rate_constant_per_s": {"rev-vdW-DF2": [11.2, 11.5, 11.7], "r²SCAN+rVV10": [10.5, 10.9, 11.1], "optB88-vdW": [11.5, 11.7, 11.8], "RPBE": [11.7, 11.8, 12.0], "range": [1.2, 0.9, 0.9], "range_without_RPBE": [1.0, 0.8, 0.7]}}, "backward": {"rev-vdW-DF2_zero_point_change_to_the_top_eV": 0.0, "rev-vdW-DF2_prefactor_over_the_top_at_300_°C_per_s": "9.1e+11", "log10_rate_constant_per_s": {"rev-vdW-DF2": [8.8, 9.3, 9.7], "r²SCAN+rVV10": [9.9, 10.3, 10.5], "optB88-vdW": [8.4, 9.1, 9.5], "RPBE": [7.8, 8.5, 9.0], "range": [2.1, 1.8, 1.5], "range_without_RPBE": [1.5, 1.2, 1.0]}}, "from_the_gas": {"about": "Of an ideal gas that is trapped at every collision, and then either leaves or takes this step, on 15 sites a nm².", "collisions_per_site_and_s_at_10_Pa": [5500.0, 5000.0, 4600.0], "log10_chance_per_collision": {"rev-vdW-DF2": [0.0, 0.0, 0.0], "r²SCAN+rVV10": [0.0, 0.0, 0.0], "optB88-vdW": [0.0, 0.0, 0.0], "RPBE": [-0.2, -0.7, -1.3], "range": [0.2, 0.7, 1.3], "range_without_RPBE": [0.0, 0.0, 0.0]}}}, "in_rev-vdW-DF2": {"apart": {"Al(C2H5)2I*": "Al to 1 Al and 1 Cu; C to 1 Al; I to 1 Al", "Al(C2H5)I*": "Al to 2 Al and 1 Cu; I to 1 Al", "C2H5*": "C to 1 Al"}, "along_the_path": {"before": {"eV_against_the_top_on_the_structures_mesh": -0.03, "parting_Al1–C2_Å": 2.23, "bonded": "Al to 2 Al and 1 Cu; C to 1 Al; I to 1 Al"}, "top": {"eV_against_the_top_on_the_structures_mesh": 0.0, "parting_Al1–C2_Å": 2.81, "bonded": "Al to 2 Al and 1 Cu; C to 1 Al; I to 1 Al"}, "after": {"eV_against_the_top_on_the_structures_mesh": -0.01, "parting_Al1–C2_Å": 3.4, "bonded": "Al to 1 Al and 1 Cu; C to 1 Al; I to 1 Al"}}, "at_the_top": {"bonds_to_the_slab_Å": {"Al1–Cu(s)": [2.32], "Al1–Al(s)": [3.02, 3.11], "C2–Al(s)": [2.04], "I16–Al(s)": [2.85]}, "own_bonds_Å": {"C2–C5": 1.53, "Al1–C9": 1.98, "C9–C12": 1.54, "Al1–I16": 2.72}, "bader_charge_e": -0.4, "bader_charges_e": {"Al1": 1.81, "C2": -0.66, "C5": 0.01, "C9": -0.66, "C12": 0.02, "I16": -0.75}, "work_function_eV": {"clean": 4.09, "with_it": 4.01}, "d_band_centre_of_the_bonded_atoms_when_clean_eV": -3.45, "largest_move_of_a_slab_atom_Å": 0.36, "wavenumbers_cm-1": "23i 33 41 53 64 74 79 106 110 154 181 206 211 226 236 279 418 534 592 615 859 898 925 929 968 984 1143 1157 1176 1208 1351 1363 1391 1395 1436 1441 1444 1454 2791 2892 2904 2913 2928 2942 2960 2962 2974 2987", "structure_Å": "Al1 0.00 0.00 2.22; C2 -0.40 2.79 2.30; H3 -0.82 2.04 3.01; H4 -1.11 3.63 2.44; C5 1.01 3.19 2.74; H6 1.31 4.13 2.24; H7 1.77 2.43 2.48; H8 1.09 3.37 3.82; C9 1.06 -0.22 3.87; H10 2.00 0.35 3.77; H11 0.52 0.22 4.73; C12 1.36 -1.71 4.12; H13 1.95 -1.86 5.03; H14 0.44 -2.30 4.23; H15 1.93 -2.15 3.29; I16 -2.50 -0.90 2.80; Al(s) -2.21 -0.25 0.05; Cu(s) 0.27 -0.05 -0.08; Al(s) -0.71 2.27 0.35"}}, "notes": ["No barrier was sought between the gas and its adsorbed state."], "run_times": ["a search for a fragment's poses with the learned potential PET-MAD (131 atoms): 1,241 s on 16 vCPUs (AMD EPYC).", "a search for a step's saddles with the learned potential PET-MAD (131 atoms): 1,787 s on 16 vCPUs (Intel Xeon).", "rev-vdW-DF2 search for a saddle and its ends in our DFT code, with the learned potential PET-MAD choosing the steps, 2 runs (131 atoms): 555 to 1,309 s each on 16 vCPUs (Intel Xeon).", "rev-vdW-DF2 relaxation of a slab in our DFT code (115 atoms): 109 s on 16 vCPUs (Intel Xeon).", "rev-vdW-DF2 single point on a slab in our DFT code, with a search for lower electronic states, 3 runs (115 to 131 atoms): 36 to 609 s each on 16 vCPUs (AMD EPYC).", "r²SCAN+rVV10 single point on a slab in our DFT code, with a search for lower electronic states, 2 runs (115 to 131 atoms): 228 to 307 s each on 16 vCPUs (AMD EPYC).", "optB88-vdW single point on a slab in our DFT code, with a search for lower electronic states, 2 runs (115 to 131 atoms): 75 to 135 s each on 16 vCPUs (AMD EPYC, Intel Xeon).", "RPBE single point on a slab in our DFT code, with a search for lower electronic states, 2 runs (115 to 131 atoms): 84 to 85 s each on 16 vCPUs (AMD EPYC).", "searches for saddles and their ends with a learned potential, and not DFT (131 atoms): 33 s on one shared H100.", "rev-vdW-DF2 force constants of an adsorbate by finite differences in our DFT code, 3 runs (131 atoms): 696 to 1,655 s each on 16 vCPUs (AMD EPYC, Intel Xeon)."]}